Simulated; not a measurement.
{"formula": "MnAlO(PO4)", "space_group": "P2_1/c", "property": "lattice thermal conductivity", "of": {"temperature_K": 600}, "method": {"name": "the phonons' Boltzmann equation with three-phonon, four-phonon and isotope scattering but none by spins, and wave-like tunnelling between branches, on forces from r²SCAN+U", "program": "The DFT code, phono3py 4.13 and FourPhonon 1.3, with our own scripts for the force constants", "known_error": "In our test of r²SCAN near 300 K on 7 crystals with such strongly damped phonons, it was typically a factor of 1.4 from the measured value, and mostly too low. None of those was a metal or a magnet, or held hydrogen."}, "notes": ["The crystal is taken as perfectly ordered, and any mixing of its elements on one kind of site, as in a solid solution, would usually lower the conductivity, and greatly if their masses differ widely.", "The conductivity is a mean over directions, for the perfect lattice as it is at 0 K, whether or not that survives to this temperature.", "The force constants were fitted to the forces in 70 randomly displaced supercells, with Born charges found by perturbation theory with PBEsol+U, on the crystal as relaxed in that, with a U of 3.9 eV on Mn.", "The forces are those of the antiferromagnetic state that was calculated, at 0 K. Heat that the spins carry is left out, and so is their scattering of phonons. That scattering would lower the lattice's part, above all where the spins are disordered. In our test at 300 K, MnF₂, MnO and MnTe, and NiO and Fe₂O₃ with a U, came out at 0.7 to 1.4 times their measured conductivities, but Cr₂O₃ at 3.4 times.", "The strongest bonds set the cubic forces' share, which says little of a loosely held atom.", "The carriers' medians are weighted by the heat that each mode carries, and that of the free path needn't be the product of the other two. These medians follow whichever modes still carry the heat, so more scattering can raise them.", "Branches are counted from the lowest at each wavevector.", "The phonons' mesh has 175 wavevectors, and a listed mode's share of the heat is that of all its equivalent wavevectors together. The modes nearest Γ also stand for the longer waves that the mesh misses, so their shares, and those of the lowest frequencies, depend on the mesh. The four-phonon rates are sampled at random, so the lifetime and share of a mode that is scattered mostly that way can be far off.", "Tunnelling between branches is in the conductivity, and is left out of the shares of the heat and of the medians.", "An element's sites are numbered in the order in which the structure lists them.", "The heat capacity and the diffusivity too are the vibrations' alone.", "Wavevectors q are in the reciprocal axes of the conventional cell.", "The remaining notes are on the crystal's structure and ground state.", "In our tests on oxides of divalent Mn or Ni, the gap in r²SCAN with a U was mostly too narrow, by up to 1.8 eV.", "r²SCAN+U can choose the wrong magnetic order, or give one to a crystal that really has none."], "caution": "Some of these results are doubtful; see the notes after them.", "values": {"conductivity_W_per_m_K": 2.7, "conductivity_by_axis_W_per_m_K": {"a": 2.3, "b": 2.7, "c": 3.0}, "isotopically_pure_conductivity_W_per_m_K": 2.7, "conductivity_in_100_nm_grains_W_per_m_K": 2.2, "conductivity_by_axis_within_one_100_nm_grain_W_per_m_K": {"a": 1.9, "b": 2.2, "c": 2.5}, "frequency_below_which_heat_is_carried_in_100_nm_grains_cm-1": {"50%": 67, "90%": 276}, "percent_of_heat_by_the_lowest_three_branches_in_100_nm_grains": 60, "lattice_thermal_diffusivity_mm2_per_s": 0.98, "isochoric_heat_capacity_MJ_per_m3_K": 2.73, "heat_carriers": {"median_free_path_nm": 19, "median_speed_km_per_s": 3.1, "median_lifetime_ps": 5.3, "percent_of_heat_capacity_that_carries_half_the_heat": 0.59}, "frequency_below_which_heat_is_carried_cm-1": {"50%": 59, "90%": 227}, "percent_of_heat_by_frequency_cm-1": {"0 to 50": 41, "50 to 100": 35, "100 to 150": 8, "150 to 200": 5, "200 to 250": 3, "250 to 300": 1, "300 to 350": 1, "350 to 400": 1, "400 to 450": 0, "over 450": 5}, "percent_of_heat_by_branch": {"1": 28, "2": 29, "3": 11, "4": 4, "5": 2, "6": 3, "7 to 96": 22}, "modes_that_carry_the_most_heat": [{"branch": 1, "at": "q = (0, 1/5, 0)", "equivalent_wavevectors": 2, "frequency_cm-1": 22, "speed_km_per_s": 3.3, "lifetime_ps": 66, "percent_of_heat": 5.3}, {"branch": 2, "at": "q = (0, 0, 1/7)", "equivalent_wavevectors": 2, "frequency_cm-1": 32, "speed_km_per_s": 3.7, "lifetime_ps": 30, "percent_of_heat": 4.8}, {"branch": 2, "at": "q = (0, 1/5, 1/7)", "equivalent_wavevectors": 4, "frequency_cm-1": 40, "speed_km_per_s": 3.7, "lifetime_ps": 12, "percent_of_heat": 2.9}, {"branch": 1, "at": "q = (1/5, 1/5, 0)", "equivalent_wavevectors": 4, "frequency_cm-1": 36, "speed_km_per_s": 3.2, "lifetime_ps": 14, "percent_of_heat": 2.8}, {"branch": 2, "at": "q = (1/5, 1/5, 0)", "equivalent_wavevectors": 4, "frequency_cm-1": 43, "speed_km_per_s": 3.8, "lifetime_ps": 9.4, "percent_of_heat": 2.6}, {"branch": 1, "at": "q = (0, 0, 1/7)", "equivalent_wavevectors": 2, "frequency_cm-1": 24, "speed_km_per_s": 3.1, "lifetime_ps": 23, "percent_of_heat": 2.5}, {"branch": 2, "at": "q = (0, 1/5, 0)", "equivalent_wavevectors": 2, "frequency_cm-1": 26, "speed_km_per_s": 4.1, "lifetime_ps": 20, "percent_of_heat": 2.4}, {"branch": 2, "at": "q = (1/5, 0, 0)", "equivalent_wavevectors": 2, "frequency_cm-1": 38, "speed_km_per_s": 3.9, "lifetime_ps": 12, "percent_of_heat": 2.3}], "heat_capacity_weighted_anharmonic_linewidth_percent_of_frequency": 4.2, "that_linewidth_without_four_phonon_scattering_percent": 2.8, "cubic_forces_at_classical_thermal_displacements_percent_of_harmonic": 19, "four_phonon_percent_of_heat_carrying_phonons_scattering": 21, "tunnelling_percent_of_conductivity": 25}, "structure": {"cell": {"a": 7.203, "b": 10.587, "c": 5.548, "beta": 97.37}, "sites": [["Mn", "4e", 0.0172, 0.1446, 0.1201], ["Al", "4e", 0.3586, 0.1739, 0.5715], ["P", "4e", 0.2256, 0.5955, 0.9237], ["O", "4e", 0.092, 0.6801, 0.0472], ["O", "4e", 0.1247, 0.5448, 0.6819], ["O", "4e", 0.2689, 0.2319, 0.2857], ["O", "4e", 0.2852, 0.0157, 0.5945], ["O", "4e", 0.3968, 0.6729, 0.8767]], "relaxed_in": "r²SCAN+U (U = 1.7 eV on Mn)", "starting_structure": "a guess, made by putting other elements into another crystal's structure, and relaxing or resizing it with learned potentials"}, "ground_state": {"method": "r²SCAN+U", "program": "dft", "energy_above_hull_meV_per_atom": 0, "magnetic_order": "antiferromagnetic"}, "notes_on_the_results": {"notes": ["The conductivity would be 27% higher without four-phonon scattering, and 1% lower in the relaxation-time approximation.", "Our own correction for the longest sound waves, which phono3py's mesh samples poorly, gives 12% of the conductivity.", "The grains' walls are taken to scatter every phonon. The conductivity in grains includes 0.67 W/(m K) of tunnelling, which was calculated again with the walls' scattering added to the modes' widths. The values by axis within one grain include tunnelling.", "Tunnelling isn't calculated again for the mean values without four-phonon scattering and with one isotope of each element, but is held at 0.67 W/(m K).", "By the fitted force constants, the lowest optical mode at Γ is 68 cm⁻¹, with 46% of its kinetic energy on O (24% on O3), 28% on Mn and 17% on Al; and the lowest mode of the waves that double the cell, at q = (0, 1/2, 0), is 50 cm⁻¹, with 40% of its kinetic energy on O (10% on O3), 33% on Mn, 14% on Al and 13% on P. A mode can be low because its atoms are heavy, so these shares needn't show which atom is held most loosely.", "At 600 K its phonons are strongly damped. Heat then also shifts their frequencies, which is left out, and can change the value by a third or more.", "A separate calculation of its harmonic spectrum, by frozen waves, found no imaginary mode at its own wavevectors."]}, "run_times": {"this_property": ["Drawing of randomly displaced supercells: 4 s on 4 vCPUs (Intel Xeon).", "r²SCAN+U single point, 74 runs (spin-polarised): from 9 s (96 atoms, 2 k-points) to 2.2 min (160 atoms, 6 k-points) on 16 vCPUs, summing to 38 min.", "PBEsol+U single point, 2 runs (32 atoms, spin-polarised): 12 s (24 k-points) and 22 s (108 k-points) on 16 vCPUs.", "PBEsol+U relaxation (32 atoms, 24 k-points, spin-polarised, 6 steps): 48 s on 16 vCPUs (Intel Xeon).", "PBEsol+U single point with band energies, 2 runs (32 atoms, 108 k-points, spin-polarised): 18 s (bands at 7 k-points) and 75 s (bands at 86 k-points) on 16 vCPUs.", "PBEsol+U DFPT permittivity and Born charges with their ground state (32 atoms, 24 k-points, further k-points of its own for the field's response, spin-polarised): 55 s on 16 vCPUs (AMD EPYC).", "phono3py and FourPhonon, phonon Boltzmann transport with three-phonon scattering and randomly sampled four-phonon processes, after a fit of force constants to given forces (32 atoms, 175 three-phonon q-points): 14 min on 16 vCPUs (AMD EPYC).", "Together these used 15 vCPU-hours."]}}